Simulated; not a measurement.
{"formula": "IrPt2Au", "space_group": "R-3m", "property": "relaxed structure and formation energy", "method": {"name": "r²SCAN", "program": "dft", "known_error": "On alloys and other crystals with few anions or none in our tests, it missed measured formation enthalpies by 0.05 eV per atom and volumes by 1.5% on average. Its competing phases and elements may have used any of our builds. Put on one zero, their energies agreed within 0.13 meV per atom in nine of ten, but about one magnetic run in fifty ended in another state."}, "notes": ["A learned potential took the relaxation's first steps, and DFT finished it. No distortion of lower symmetry was looked for, except any that an order of spins or orbitals brings, so the crystal may be unstable against one.", "The values with spin–orbit coupling rest on a further run, with no atom moved. All the others leave it out.", "The hull is built from a list of measured and predicted phases of these elements, in the same method. Most of those were relaxed by a learned potential and then loosely by DFT, which in a few left the potential's cell as it was.", "In our tests the cohesive energies of 22 transition metals missed by 0.4 eV per atom on average, and a compound carries its elements' errors in proportion.", "The states at the Fermi level are averaged over about 0.1 eV.", "The formation energy is relative to fcc Ir, fcc Pt and fcc Au.", "Our list of phases has no other structure of this formula, so none was compared."], "values": {"formation_energy_eV_per_atom": 0.084, "energy_above_hull_meV_per_atom": 84, "cohesive_energy_eV_per_atom": 5.39, "band_gap_eV": 0.0, "states_at_fermi_level_per_eV_per_atom": 0.97, "unenhanced_sommerfeld_coefficient_mJ_per_K2_per_mol_of_atoms": 2.29, "density_g_per_cm3": 20.84, "volume_Å3_per_atom": 15.53, "magnetic_order": "none", "formation_energy_with_spin_orbit_eV_per_atom": 0.075, "band_gap_with_spin_orbit_eV": 0.0, "states_at_fermi_level_with_spin_orbit_per_eV_per_atom": 0.93, "dimensions_of_bonding": 3, "is_polar": false, "nearest_neighbours_Å": {"Ir–Pt": 2.72, "Au–Au": 2.79}, "neighbours": {"Ir": "6 Pt at 2.72 Å and 6 Ir at 2.79 Å [cuboctahedron]", "Pt": "3 Ir at 2.72 Å, 6 Pt at 2.79 Å and 3 Au at 2.90 Å [cuboctahedron]", "Au": "6 Au at 2.79 Å and 6 Pt at 2.90 Å [cuboctahedron]"}, "lowest_mixture_of_other_formulas": [{"formula": "Pt", "share_of_atoms": 0.5}, {"formula": "Au", "share_of_atoms": 0.25}, {"formula": "Ir", "share_of_atoms": 0.25}], "energy_above_that_mixture_meV_per_atom": 84}, "structure": {"cell": {"a": 2.793, "c": 27.58}, "sites": [["Ir", "3a", 0, 0, 0], ["Pt", "6c", 0, 0, 0.2539], ["Au", "3b", 0, 0, 0.5]], "relaxed_in": "r²SCAN", "before_relaxation": {"source": "a calculated one from the Alexandria database", "space_group": "R-3m", "cell": {"a": 2.809, "c": 27.988}, "sites": [["Ir", "3a", 0, 0, 0], ["Pt", "6c", 0, 0, 0.2539], ["Au", "3b", 0, 0, 0.5]]}}, "notes_on_the_results": {"notes": ["No lower state came from starting with parallel or opposed spins."]}, "run_times": {"relaxation_and_ground_state": ["The learned potential PET-MAD, first guess at the structure, which DFT may not use (4 atoms): 9 s on 4 vCPUs (AMD EPYC).", "r²SCAN single point, 11 runs: from 6 s (4 atoms, 675 k-points, light settings) to 15 s (8 atoms, 361 k-points, spin-polarised, light settings) on 4 vCPUs (AMD EPYC), summing to 94 s.", "r²SCAN single point, 4 runs (8 atoms, 392 k-points, spin-polarised, light settings): 11 to 13 s each on 16 vCPUs (AMD EPYC), summing to 49 s.", "r²SCAN relaxation (4 atoms, 675 k-points, 4 steps): 9 s on 4 vCPUs (AMD EPYC).", "r²SCAN relaxation (4 atoms, 3,456 k-points, 6 steps): 13 s on 16 vCPUs (AMD EPYC).", "r²SCAN single point with band energies (4 atoms, 784 k-points, bands at 338 k-points): 11 s on 4 vCPUs (AMD EPYC).", "r²SCAN single point with density of states (4 atoms, 2,646 k-points): 17 s on 4 vCPUs (AMD EPYC).", "r²SCAN+SOC single point with density of states (4 atoms, 2,646 k-points): 24 s on 16 vCPUs (AMD EPYC).", "Together these used 32 vCPU-minutes."]}}